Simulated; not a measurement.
{"formula": "AuSbO3", "space_group": "C2/m", "property": "Seebeck coefficient against doping and temperature", "of": {"carriers": "electrons"}, "method": {"name": "Boltzmann equation at a constant relaxation time, on r²SCAN's bands with spin–orbit coupling", "program": "The DFT code and BoltzTraP2 26.3.1", "known_error": "In our tests on six undoped semimetals at 300 K, it had the wrong sign in four, and missed the measured coefficients by 9 to 177 μV/K. In later tests with the DFT code on ScAs and WSi₂, whose bands overlap by over 1 eV, it had the right signs, and missed their small coefficients by up to 7 μV/K. In our tests on 18 doped crystals with gaps under 1 eV in r²SCAN, it missed 76 measured coefficients by 24 μV/K in the median, and nine in ten by under 100."}, "notes": ["BoltzTraP2 interpolated the bands from 403 k-points that symmetry leaves distinct, and misses further points near the edges by about 1 meV.", "Each mass is that of one parabolic band with as many electrons and the same conductivity or Seebeck coefficient. Those are of the electrons alone, and count the undoped crystal's own among them.", "The values without an axis are for grains of all orientations side by side. In so low a symmetry the axes are the conductivity's principal ones, which are found anew at each doping and temperature.", "While one sign of carrier conducts, the coefficient depends on how the relaxation time changes with energy, and not on its length. The second set of values has scattering in proportion to the density of states, which in doped crystals missed measurements by more, nearly always falling short, and sometimes had the wrong sign. Among undoped semimetals it had the measured sign in CoSi, NbP, NbAs, TaAs and ScAs, but on r²SCAN's bands not in Fe₂VAl.", "Doping only moves the Fermi level in the static crystal's bands, which is crude at 10²¹ per cm³. Phonon drag and polarons are left out, and whether the crystal can be so doped or so heated isn't calculated."], "caution": "Some of these results are doubtful; see the notes after them.", "structure": {"cell": {"a": 5.394, "b": 9.218, "c": 6.471, "beta": 105.76}, "sites": [["Au", "4g", 0, 0.1813, 0], ["Sb", "4h", 0, 0.34, 0.5], ["O", "4i", 0.4458, 0, 0.6832], ["O", "8j", 0.1294, 0.1893, 0.329]], "relaxed_in": "r²SCAN", "starting_structure": "a calculated one from the Open Quantum Materials Database"}, "values": {"net_doping_per_cm3": [1e+18, 1e+19, 1e+20, 1e+21], "seebeck_coefficient_microvolt_per_K": {"300 K": [-14, -26, -78, -16], "600 K": [-26, -31, -68, -33], "900 K": [-33, -36, -61, -49]}, "seebeck_coefficient_with_scattering_by_density_of_states_microvolt_per_K": {"300 K": [-75, -81, -103, -6], "600 K": [-104, -105, -102, -12], "900 K": [-102, -102, -98, -20]}, "seebeck_coefficient_by_axis_microvolt_per_K": {"best conducting": {"300 K": [-9, -19, -73, -16], "600 K": [-22, -29, -74, -31], "900 K": [-30, -36, -76, -46]}, "second": {"300 K": [-7, -18, -67, -17], "600 K": [-26, -28, -49, -34], "900 K": [-36, -35, -39, -51]}, "third": {"300 K": [-37, -54, -101, -17], "600 K": [-34, -39, -79, -33], "900 K": [-35, -38, -66, -50]}}, "conductivity_over_relaxation_time_1e18_per_ohm_m_s": {"300 K": [3.8, 3.9, 5.9, 44], "600 K": [7.2, 7.3, 8.6, 44], "900 K": [11, 11, 12, 43]}, "conductivity_over_relaxation_time_by_axis_1e18_per_ohm_m_s": {"best conducting": {"300 K": [5.4, 5.4, 7.8, 57], "600 K": [9.2, 9.3, 11, 56], "900 K": [13, 13, 15, 56]}, "second": {"300 K": [3.9, 3.9, 5.7, 39], "600 K": [7.1, 7.1, 8.1, 39], "900 K": [10, 10, 11, 39]}, "third": {"300 K": [2.2, 2.3, 4.2, 36], "600 K": [5.2, 5.3, 6.5, 36], "900 K": [8.3, 8.3, 9.3, 36]}}, "undoped_seebeck_coefficient_microvolt_per_K": {"300 K": -12, "600 K": -26, "900 K": -33}, "undoped_seebeck_coefficient_with_scattering_by_density_of_states_microvolt_per_K": {"300 K": -74, "600 K": -104, "900 K": -102}, "undoped_seebeck_coefficient_by_axis_microvolt_per_K": {"best conducting": {"300 K": -8, "600 K": -22, "900 K": -30}, "second": {"300 K": -6, "600 K": -26, "900 K": -36}, "third": {"300 K": -36, "600 K": -33, "900 K": -35}}, "undoped_conductivity_over_relaxation_time_1e18_per_ohm_m_s": {"300 K": 3.8, "600 K": 7.2, "900 K": 11}, "undoped_conductivity_over_relaxation_time_by_axis_1e18_per_ohm_m_s": {"best conducting": {"300 K": 5.3, "600 K": 9.2, "900 K": 13}, "second": {"300 K": 3.9, "600 K": 7.1, "900 K": 10}, "third": {"300 K": 2.2, "600 K": 5.2, "900 K": 8.3}}, "undoped_carriers_of_each_sign_per_cm3": {"300 K": 3.7e+19, "600 K": 8.7e+19, "900 K": 1.4e+20}, "fermi_level_above_the_conduction_band_bottom_eV": {"300 K": [0.02, 0.03, 0.07, 0.52], "600 K": [0.04, 0.04, 0.08, 0.51], "900 K": [0.06, 0.06, 0.1, 0.5]}, "conductivity_mass_in_electron_masses": {"300 K": [0.48, 0.48, 0.54, 0.64], "600 K": [0.54, 0.54, 0.55, 0.64], "900 K": [0.56, 0.56, 0.57, 0.65]}, "seebeck_mass_in_electron_masses": {"300 K": [0.89, 0.89, 0.84, 0.54], "600 K": [0.74, 0.73, 0.7, 0.55], "900 K": [0.65, 0.65, 0.63, 0.55]}, "highest_power_factor_over_relaxation_time_1e10_W_per_m_K2_s": {"300 K": 3.9, "600 K": 7.4, "900 K": 12}, "doping_at_that_power_factor_per_cm3": {"300 K": 1e+20, "600 K": 3e+20, "900 K": 5e+20}, "seebeck_coefficient_at_that_power_factor_microvolt_per_K": {"300 K": -73, "600 K": -71, "900 K": -72}, "overlap_of_these_bands_eV": 0.03}, "ground_state": {"method": "r²SCAN", "program": "dft", "energy_above_hull_meV_per_atom": 40, "magnetic_order": "none"}, "notes_on_the_results": {"notes": ["The undoped crystal's own electrons and holes change the coefficient by 10 μV/K or more up to 10²⁰ per cm³ at 300 K, up to 10²⁰ at 600 K and up to 10²⁰ at 900 K, and the second set's often at heavier doping and lower temperature too. Those values hang on the overlap, and on giving electrons and holes the same relaxation time. r²SCAN can close a real gap. HSE06 gives these bands a gap of 0.44 eV.", "The bands have an overlap of 0.03 eV, against a gap or overlap of under 0.05 eV without spin–orbit coupling. A narrow gap or an overlap can change much with the method, and these results with it.", "Within 0.3 eV of their bottom, the conduction bands have minima at a point near k = (0.11, 0.01, 0.02) (2 valleys). Here k is in the reciprocal axes of the conventional cell. Valleys with a barrier of under 15 meV between them count as one.", "If the real crystal has a gap, even HSE06 may leave it too narrow or closed, since the structure was relaxed without one, which can move the bonds that set it.", "The undoped values hang on the overlap, and the coefficient above all on the assumption that electrons and holes have the same relaxation time.", "The highest power factor is sought among the dopings of 10¹⁷ to 10²¹ per cm³ that give the coefficient the carriers' own sign, and leave the Fermi level within 0.5 eV of the overlap. At 300, 600 and 900 K its coefficient is under 100 μV/K in size, so the carriers' own conduction of heat would leave a poor thermoelectric.", "The remaining notes are on the crystal's structure and ground state.", "The ground state's bands, in r²SCAN, touch or overlap only slightly, and that functional can close a real gap."]}, "run_times": {"this_property": ["r²SCAN+SOC single point with band energies, 4 runs (10 atoms, 360 k-points): from 22 s (bands at 110 k-points) to 63 s (bands at 108 k-points) on 16 vCPUs, summing to 3.3 min.", "BoltzTraP2, band interpolation and Boltzmann transport (10 atoms, 2 bands, 403 irreducible k-points): 19 s on 4 vCPUs (Intel Xeon).", "BoltzTraP2, band interpolation and search for valleys (10 atoms, 2 bands, 403 irreducible k-points): 18 s on 4 vCPUs (Intel Xeon).", "Together these used 55 vCPU-minutes."]}}